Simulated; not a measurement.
{"formula": "La2Rh5Ge4", "space_group": "Fmmm", "property": "electric field gradients and quadrupole couplings", "method": {"name": "r²SCAN", "program": "dft", "known_error": "In our tests on 74 crystals, 83 quadrupole couplings of various elements lay typically 10% from the measured ones, and within 25% four times in five, though small ones can be far off."}, "notes": ["The gradients are for atoms at rest. Vzz is the tensor's principal value of largest size. A coupling is the size of eQVzz/h, for the isotope's tabulated quadrupole moment Q (Stone, IAEA, INDC(NDS)-0833, 2021). A site's number counts its element's sites in the structure's order."], "caution": "Some of these results are doubtful; see the notes after them.", "values": {"sites": {"La": {"Vzz_1e21_V_per_m2": 9.77, "asymmetry": 0.9, "Vzz_axis": "along c", "isotope": "139La", "quadrupole_coupling_size_MHz": 48.7, "highest_NQR_line_MHz": 9.53}, "Rh1": {"Vzz_1e21_V_per_m2": -2.73, "asymmetry": 0.04}, "Rh2": {"Vzz_1e21_V_per_m2": -4.34, "asymmetry": 0.78}, "Rh3": {"Vzz_1e21_V_per_m2": -3.14, "asymmetry": 0.01}, "Ge": {"Vzz_1e21_V_per_m2": -10.2, "asymmetry": 0.7, "isotope": "73Ge", "quadrupole_coupling_size_MHz": 48.5, "highest_NQR_line_MHz": 7.76}}}, "structure": {"cell": {"a": 5.722, "b": 9.895, "c": 14.484}, "sites": [["La", "8i", 0, 0, 0.3692], ["Rh", "4a", 0, 0, 0], ["Rh", "8e", 0.25, 0.25, 0], ["Rh", "8f", 0.25, 0.25, 0.25], ["Ge", "16m", 0, 0.1594, 0.129]], "relaxed_in": "r²SCAN", "starting_structure": "a calculated one from the Alexandria database"}, "ground_state": {"method": "r²SCAN", "program": "dft", "energy_above_hull_meV_per_atom": 75, "magnetic_order": "none"}, "notes_on_the_results": {"notes": ["At Rh1, Rh2, Rh3 and Ge, a coarser mesh of k-points may change the gradient by up to a quarter, or by 0.04 × 10²¹ V/m² where it is small.", "Where the asymmetry is near 1, Vzz's sign and axis say little."]}, "run_times": {"this_property": ["r²SCAN single point with electric field gradients (11 atoms, 980 k-points): 11 s on 16 vCPUs (AMD EPYC).", "r²SCAN single point with electric field gradients (11 atoms, 448 k-points): 57 s on 4 vCPUs (Intel Xeon).", "Together these used 6.7 vCPU-minutes."]}}